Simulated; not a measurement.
{"formula": "La6IO12", "space_group": "R-3", "property": "electric field gradients and quadrupole couplings", "method": {"name": "r²SCAN", "program": "dft", "known_error": "In our tests on 74 crystals, none a known magnet or with a U, 83 quadrupole couplings lay typically 10% from the measured ones, but small ones can be far off, and in four salts with nearly degenerate d orbitals Fe's Mössbauer splittings were mostly 1.6 to 3 times too large."}, "notes": ["The gradients are for atoms at rest. Vzz is the tensor's principal value of largest size. A coupling is the size of eQVzz/h, for the isotope's tabulated quadrupole moment Q (Stone, IAEA, INDC(NDS)-0833, 2021). A site's number counts its element's sites in the structure's order.", "Spin–orbit coupling is left out, which can move the gradients at and beside I. In our tests it moved some heavy elements' by next to nothing, and Bi's in Bi₂Se₃ by over half.", "The gradients are those of the magnetic state, whose order, uneven filling of the orbitals or slight distortion can give a site a gradient or an asymmetry that the structure's symmetry forbids. Where it makes a site's atoms differ, the largest is given. An NQR line leaves out the hyperfine field of that order, which would split it.", "The remaining notes are on the crystal's structure and ground state.", "Without a U, r²SCAN can turn an insulating oxide or halide with moments into a metal.", "r²SCAN can give a metal moments that are too large, or that the real one lacks, and can choose the wrong order."], "caution": "Some of these results are doubtful; see the notes after them.", "structure": {"cell": {"a": 10.397, "c": 9.988}, "sites": [["La", "18f", 0.0452, 0.2537, 0.6474], ["I", "3a", 0, 0, 0], ["O", "18f", 0.0359, 0.2271, 0.4044], ["O", "18f", 0.0428, 0.1826, 0.8921]], "relaxed_in": "r²SCAN", "starting_structure": "a calculated one from the Alexandria database"}, "values": {"sites": {"La": {"Vzz_1e21_V_per_m2": -18.5, "asymmetry": 0.54, "isotope": "139La", "quadrupole_coupling_size_MHz": 92.4, "highest_NQR_line_MHz": 19.2}, "I": {"Vzz_1e21_V_per_m2": -1.21, "asymmetry": 0.0, "Vzz_axis": "along c", "isotope": "127I", "quadrupole_coupling_size_MHz": 20.1, "highest_NQR_line_MHz": 6.04}, "O1": {"Vzz_1e21_V_per_m2": 1.76, "asymmetry": 0.8, "isotope": "17O", "quadrupole_coupling_size_MHz": 1.09, "highest_NQR_line_MHz": 0.298}, "O2": {"Vzz_1e21_V_per_m2": 11.4, "asymmetry": 0.06, "isotope": "17O", "quadrupole_coupling_size_MHz": 7.08, "highest_NQR_line_MHz": 2.12}}}, "ground_state": {"method": "r²SCAN", "program": "dft", "energy_above_hull_meV_per_atom": 35, "magnetic_order": "ferromagnetic", "kind_of_order_is_decided_in_this_method": false}, "notes_on_the_results": {"notes": ["By Löwdin's projections, I's p orbital along the axis of Vzz holds 0.89 electrons, and the two across it 0.86 each on average. These counts move charge from anions to cations, so they compare only between sites with like neighbours, and to about 0.03 electron. In our tests an imbalance of under 0.2 electron followed the gradient poorly.", "At La, O1 and O2, a coarser mesh of k-points may change the gradient by up to a quarter, or by 0.04 × 10²¹ V/m² where it is small.", "The remaining notes are on the crystal's structure and ground state.", "The magnetic order is undecided, since a rougher run with opposed spins, which are slight within the atomic spheres, ended near or below parallel spins and wasn't followed up."]}, "run_times": {"this_property": ["r²SCAN single point with electric field gradients, 2 runs (19 atoms, spin-polarised): 57 s (686 k-points) and 64 s (7×7×7 k-mesh) on 16 vCPUs.", "r²SCAN single point (19 atoms, 7×7×7 k-mesh, spin-polarised): 38 s on 16 vCPUs (AMD EPYC).", "Together these used 42 vCPU-minutes."]}}